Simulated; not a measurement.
{"material": "amorphous Al₃₅Ti₇Te₅₈ oxide", "nominal_atomic_percent": {"Al": 12.39, "O": 64.6, "Te": 20.53, "Ti": 2.48}, "how_its_cells_were_made": "The learned potential PET-MAD-S 1.6 cooled 6 melts of about 98 atoms (starting temperature 2900 to 3400 K) at 64 to 75 K/ps, with its pressure corrected to DFT's, to 45% of their starting temperature, and then to 300 K in a few ps. VASP, in r²SCAN+rVV10 without spin, then relaxed each glass's atoms and volume at 0 K. Springs kept the hot anions from pairing. So fast a quench leaves more disorder than a real glass has, and the composition may really crystallise or unmix.", "cell": "Number 6 of 6. One cell's values scatter about the glass's.", "atoms_in_the_cell": {"Al": 12, "O": 64, "Te": 20, "Ti": 3}, "structure": {"method": "A learned potential's quench, last relaxed in r²SCAN+rVV10 by our DFT code.", "cubic_cell_side_angstrom": 11.327, "positions_angstrom": {"Al": [[0.83, 2.39, 1.93], [6.93, 8.61, 7.11], [6.43, 1.82, 7.36], [1.34, 4.57, 10.47], [6.7, 11.19, 5.46], [9.34, 7.23, 8.76], [3.71, 0.05, 6.5], [4.34, 10.52, 3.75], [8.98, 1.27, 5.03], [2.01, 6.5, 4.56], [10.96, 8.96, 3.08], [10.05, 11.3, 1.21]], "O": [[5.95, 10.1, 4.27], [1.42, 7.33, 6.07], [10.98, 9.39, 5.03], [3.56, 9.92, 2.3], [0.12, 3.52, 9.79], [7.35, 0.81, 8.56], [7.55, 9.9, 10.43], [1.15, 2.19, 7.58], [4.25, 3.61, 5.08], [10.3, 7.31, 3.53], [10.37, 7.8, 7.41], [9.95, 7.75, 10.32], [2.7, 8.28, 9.01], [10.54, 1.09, 4.16], [7.13, 4.76, 0.74], [7.56, 3.29, 7.74], [0.68, 10.49, 2.88], [7.61, 10.11, 6.59], [2.98, 10.85, 8.0], [7.88, 8.11, 8.47], [7.02, 6.8, 10.4], [9.01, 5.51, 8.6], [5.41, 0.36, 6.65], [1.68, 1.75, 3.5], [1.86, 5.55, 8.99], [8.48, 0.67, 0.67], [10.85, 1.48, 1.35], [11.2, 3.75, 3.07], [6.62, 3.21, 3.09], [8.58, 3.34, 10.41], [6.6, 10.23, 1.61], [3.05, 1.63, 5.88], [2.23, 1.65, 0.93], [4.23, 6.2, 7.73], [7.24, 1.65, 5.74], [9.0, 3.01, 4.52], [1.77, 8.05, 3.56], [5.48, 8.65, 8.18], [2.59, 5.81, 2.81], [7.99, 5.5, 3.67], [1.02, 3.94, 0.95], [3.72, 6.4, 5.12], [6.14, 7.46, 6.0], [0.05, 8.2, 1.45], [2.99, 3.78, 10.5], [0.93, 6.15, 11.31], [9.51, 9.99, 2.39], [10.08, 5.38, 5.37], [5.07, 10.26, 10.07], [3.67, 1.18, 10.0], [4.77, 5.57, 1.0], [9.64, 0.66, 6.56], [3.31, 10.36, 5.16], [1.43, 4.87, 4.99], [9.82, 5.19, 0.91], [10.72, 10.36, 11.16], [4.58, 7.48, 2.8], [7.8, 8.18, 3.56], [4.5, 0.94, 3.43], [4.93, 2.8, 7.7], [3.69, 3.48, 2.44], [8.09, 11.3, 4.21], [9.98, 1.32, 9.05], [5.22, 8.07, 11.32]], "Te": [[0.45, 8.77, 6.66], [2.98, 8.17, 2.05], [7.56, 4.47, 9.16], [8.94, 11.24, 8.11], [6.85, 0.01, 0.1], [4.42, 5.3, 2.91], [0.79, 0.18, 4.43], [0.25, 5.53, 1.7], [6.37, 6.75, 0.87], [3.74, 2.42, 0.2], [4.29, 7.64, 6.42], [3.34, 6.59, 9.44], [3.27, 10.6, 9.82], [8.62, 3.68, 0.98], [8.86, 6.9, 4.65], [3.38, 3.31, 6.79], [0.49, 1.78, 9.25], [7.29, 3.84, 4.65], [0.12, 8.64, 10.96], [11.13, 3.88, 4.99]], "Ti": [[6.33, 8.59, 9.81], [3.52, 2.29, 3.87], [7.7, 9.9, 3.09]]}}, "density": {"method": "The volume that VASP's r²SCAN+rVV10 gave after the learned potential's quench.", "known_error": "It was 4% from the measured density (root mean square) in 45 oxide glasses and dense films.", "g_per_cm3": 4.62}, "thermal_conductivity": {"method": "Calculated by the harmonic theory of Allen and Feldman, in r²SCAN+rVV10 without spin, by our plane-wave PAW DFT code. That relaxed the cell's atoms again at its volume, to 0.003 eV/Å, and found its force constants by perturbation theory, at 500 eV and Γ. They were interpolated to 4×4×4 wavevectors, with the long-ranged forces of the Born charges. A mode's diffusivity sums its couplings to the others by the heat flux, and we gave that sum's delta function a Gaussian's standard deviation of 1.1 meV, which is four spacings of the lower half of the modes. The modes have Bose–Einstein statistics, and the structure is frozen at every temperature. Anharmonicity, the long free paths of sound waves, any electrons' heat and a film's interfaces are left out.", "known_error": "It usually reads low, and it failed its check on films. For about 55 bulk oxide glasses at room temperature, it gave a median 0.8 of the measured value, and 0.65 to 1.1 for eight in ten. About a quarter of those were measured as diffusivities, which we multiplied by our own heat capacities. For 19 oxide and nitride films the median was 0.8 too, but that range was 0.5 to 1.6, and it predicted the changes between one laboratory's films no better than assuming none. In–Zn and In–Ga–Zn oxides read 0.45 to 0.75, and no oxide of Hf or Zr could be checked. Other temperatures are nearly unchecked, and the cold values can be much lower still, as Si₃N₄'s was at 100 K.", "at_300_k_w_per_m_k": 0.529, "along_x_y_and_z_at_300_k_w_per_m_k": [0.502, 0.604, 0.482], "by_temperature_w_per_m_k": {"100 K": 0.296, "150 K": 0.385, "200 K": 0.448, "250 K": 0.495, "300 K": 0.529, "400 K": 0.575, "500 K": 0.601, "600 K": 0.618}}, "dielectric_response": {"method": "Perturbation theory in r²SCAN+rVV10 by our DFT code, on a shifted 2×2×2 mesh, with the ions' part from the harmonic modes at Γ. One soft mode can dominate that part in a cell.", "known_error": "These weren't themselves checked against measurements. In 356 oxide cells both constants were a median 2% above those of a method in VASP, whose static constant erred by about 25% against measured oxides. That one was 1.6 to 1.8 times too high for five of nine films with much La or Zr, and only 0.4 to 0.6 of the four highest measured constants, those of Nb₂O₅, SrTa₂O₆, LaLuO₃ and a bismuth borate.", "electronic_dielectric_constant": 3.8, "static_dielectric_constant": 13.0, "mean_born_charges_e": {"Al": 3.07, "O": -1.97, "Te": 3.82, "Ti": 4.37}}, "run_times": ["r²SCAN+rVV10 relaxation, perturbation theory with a field and Allen–Feldman sums in our DFT code (99 atoms): 722 s on 16 vCPUs (AMD EPYC)."]}